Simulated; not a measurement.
{"formula": "FeCo2Pt5", "space_group": "Pbam", "property": "plasma frequency and Fermi velocity", "method": {"name": "r²SCAN", "program": "The DFT code and BoltzTraP2 26.3.1", "known_error": "In our tests on 28 metals, its plasma frequencies missed the measured ones by 13% in the median and were mostly too high, most of all in the magnets Fe and FeSn, at 1.7 and 2.6 times the measured."}, "notes": ["BoltzTraP2 interpolated the bands from 7497 irreducible k-points. The sums over the Fermi surface are at 300 K, without spin–orbit coupling. The plasma frequency is Drude's, unscreened. All electrons are taken to have one mean free path λ, which isn't calculated. Correlations that make electrons heavier are left out.", "These are the figures of the magnetic order that is given, and can change much with that order.", "The remaining notes are on the crystal's structure and ground state.", "r²SCAN puts the magnetic metals Cr, Fe and Co too low in energy beside many of their compounds, so one that has been made can seem unstable, most of all where that element is among its competing phases.", "r²SCAN can give a metal moments that are too large, or that the real one lacks, and can choose the wrong order."], "caution": "The crystal's structure or ground state is in some doubt; see the notes after the results.", "structure": {"cell": {"a": 5.429, "b": 10.887, "c": 3.818}, "sites": [["Fe", "2a", 0, 0, 0], ["Co", "4h", 0.2486, 0.3752, 0.5], ["Pt", "2c", 0, 0.5, 0], ["Pt", "4g", 0.0142, 0.7571, 0], ["Pt", "4h", 0.2406, 0.1187, 0.5]], "relaxed_in": "r²SCAN", "starting_structure": "a calculated one from the Alexandria database"}, "values": {"plasma_frequency_eV": 4.36, "rms_fermi_velocity_1e5_m_per_s": 3.98, "resistivity_times_mean_free_path_1e-16_ohm_m2": 12.8, "lowest_plasma_frequency_eV": 4.05, "highest_plasma_frequency_eV": 4.53, "resistivity_times_mean_free_path_along_best_axis_1e-16_ohm_m2": 10.8, "resistivity_times_mean_free_path_along_worst_axis_1e-16_ohm_m2": 17.6, "spin_polarisation_of_current_percent": 48}, "ground_state": {"method": "r²SCAN", "program": "dft", "energy_above_hull_meV_per_atom": 28, "magnetic_order": "ferromagnetic", "kind_of_order_is_decided_in_this_method": false}, "notes_on_the_results": {"notes": ["The plasma frequency is 4.53 eV along c, 4.47 along a and 4.05 along b, with a root mean square of 4.36.", "The resistivity times λ is 10.8 × 10⁻¹⁶ Ω m² along c, 11.8 along a and 17.6 along b, with a harmonic mean of 12.8.", "The mean plasma frequency is 3.74 eV for the majority spin and 2.23 eV for the minority spin, which add in squares. In these sums the two spins have 0.20 and 0.45 states per eV and atom, with root-mean-square velocities of 6.17 and 2.44 × 10⁵ m/s. With one relaxation time, the current's spin polarisation is 48%, in favour of the majority spin.", "The remaining notes are on the crystal's structure and ground state.", "The magnetic order is undecided, since the lowest states are too close to rank with confidence."]}, "run_times": {"this_property": ["r²SCAN single point with band energies, 61 runs (16 atoms, 448 k-points, spin-polarised): from 53 s (bands at 249 k-points) to 2.8 min (bands at 219 k-points) on 16 vCPUs (Intel Xeon), summing to 1.8 h.", "BoltzTraP2, band interpolation and Boltzmann transport, 5 runs (16 atoms, 23 bands): from 8 s (70 irreducible k-points) to 61 s (2,736 irreducible k-points) on 4 vCPUs (AMD EPYC), summing to 1.9 min.", "BoltzTraP2, band interpolation and Boltzmann transport (16 atoms, 23 bands, 7,497 irreducible k-points): 4.0 min on 32 vCPUs (AMD EPYC).", "Together these used 30 vCPU-hours."]}}